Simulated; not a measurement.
{"formula": "RbZrP2Se7", "space_group": "C2", "property": "relaxed structure and formation energy", "method": {"name": "r²SCAN+rVV10", "program": "dft"}, "notes": ["A learned potential took the relaxation's first steps, and DFT finished it. No distortion of lower symmetry was looked for, except any that an order of spins or orbitals brings, so the crystal may be unstable against one.", "The hull is built from a list of measured and predicted phases of these elements, in the same method. Most of those were relaxed by a learned potential and then loosely by DFT, which in a few left the potential's cell as it was.", "In our tests the cohesive energies of 22 transition metals missed by 0.4 eV per atom on average, and a compound carries its elements' errors in proportion.", "A label such as Se1 counts that element's sites, in the structure's order.", "Our list of phases has no other structure of this formula, so none was compared."], "caution": "Some of these results are doubtful; see the notes after them.", "values": {"formation_energy_eV_per_atom": -0.686, "energy_above_hull_meV_per_atom": 74, "cohesive_energy_eV_per_atom": 3.67, "band_gap_eV": 0.0, "states_at_fermi_level_per_eV_per_atom": 0.09, "unenhanced_sommerfeld_coefficient_mJ_per_K2_per_mol_of_atoms": 0.22, "density_g_per_cm3": 4.16, "volume_Å3_per_atom": 28.75, "magnetic_order": "antiferromagnetic", "kind_of_order_is_decided_in_this_method": true, "net_moment_μB_per_formula_unit": 0.0, "dimensions_of_bonding": 3, "is_polar": true, "nearest_neighbours_Å": {"P–Se": 2.21, "Zr–Se": 2.69, "Rb–Se": 3.55}, "neighbours": {"Rb": "10 Se at 3.55 to 4.03 Å [2 more Se at 4.32 Å]", "Zr": "6 Se (2 at 2.69, 2 at 2.70 and 2 at 2.73 Å)", "P": "4 Se (2 at 2.21, 1 at 2.22 and 1 at 2.33 Å)", "Se1": "2 P at 2.33 Å (101° apart) and 2 Rb at 3.55 Å", "Se2 and Se4": "1 P at 2.21 to 2.22 Å, 1 Zr at 2.69 to 2.73 Å (P–Se–Zr 86 to 112°) and 1 Rb at 3.72 to 3.79 Å", "Se3": "1 P at 2.21 Å, 1 Zr at 2.70 Å (P–Se–Zr 86°) and 2 Rb at 3.96 and 4.03 Å"}, "shortest_distances_of_other_pairs_Å": {"Rb–P": 4.38}, "lowest_mixture_of_other_formulas": [{"formula": "Rb2P3Se6", "space_group": "Pca2_1", "share_of_atoms": 0.333, "formation_energy_eV_per_atom": -0.598, "structure_is_from": "the Materials Project"}, {"formula": "ZrP2Se6", "space_group": "R3", "share_of_atoms": 0.273, "formation_energy_eV_per_atom": -0.593, "structure_is_from": "Alexandria"}, {"formula": "ZrSe3", "space_group": "P2_1/m", "share_of_atoms": 0.242, "formation_energy_eV_per_atom": -1.243, "structure_is_from": "the Materials Project"}, {"formula": "RbPSe3", "space_group": "P3_121", "share_of_atoms": 0.151, "formation_energy_eV_per_atom": -0.645, "structure_is_from": "the Materials Project"}], "energy_above_that_mixture_meV_per_atom": 74}, "structure": {"cell": {"a": 9.366, "b": 10.244, "c": 6.683, "beta": 99.49}, "sites": [["Rb", "2a", 0, 0, 0], ["Zr", "2b", 0, 0.621, 0.5], ["P", "4c", 0.1909, 0.2631, 0.5897], ["Se", "2b", 0, 0.1181, 0.5], ["Se", "4c", 0.1209, 0.4338, 0.7551], ["Se", "4c", 0.1504, 0.653, 0.1922], ["Se", "4c", 0.2083, 0.7875, 0.6842]], "relaxed_in": "r²SCAN+rVV10", "before_relaxation": {"source": "a calculated one from the Open Quantum Materials Database", "space_group": "C2", "cell": {"a": 9.479, "b": 10.444, "c": 6.981, "beta": 100.31}, "sites": [["Rb", "2a", 0, 0, 0], ["Zr", "2b", 0, 0.5918, 0.5], ["P", "4c", 0.1946, 0.2367, 0.5882], ["Se", "2b", 0, 0.0962, 0.5], ["Se", "4c", 0.1244, 0.4076, 0.7473], ["Se", "4c", 0.1441, 0.6246, 0.2018], ["Se", "4c", 0.2052, 0.7594, 0.6759]]}}, "notes_on_the_results": {"notes": ["The states at the Fermi level are averaged over about 0.1 eV. Its bands overlap so little that this average may be what gives it most of them, so they and the Sommerfeld coefficient are only rough.", "Through its 6 Se, Zr shares edges with 2 P, and corners with 2 P. Through its 4 Se, P shares an edge with 1 Zr, and corners with 1 Zr and 1 P (P–Se–P 101°). That count leaves out Rb.", "The formation energy is relative to bcc Rb, ω-Zr (lower in r²SCAN+rVV10 than its usual form), black P (measured enthalpies usually start from red P or else from white P, which lies higher) and trigonal Se.", "Only some starts reach its moments, and DFT often gives such a metal moments that the real one lacks, so this one's may not be real.", "Any gap is under 0.05 eV, as the valence and conduction bands touch or nearly do. They are at most 0.04 eV apart.", "Its bands, in r²SCAN+rVV10, touch or overlap only slightly, and that functional can close a real gap."], "on_the_method": {"known_error": "On compounds with a large volume per atom in our tests, it missed measured formation enthalpies by 0.06 eV per atom and volumes by 1.7% on average. Its competing phases and elements may have used any of our builds. Put on one zero, their energies agreed within 0.13 meV per atom in nine of ten, but about one magnetic run in fifty ended in another state."}}, "run_times": {"relaxation_and_ground_state": ["The learned potential PET-MAD, first guess at the structure, which DFT may not use (11 atoms): 19 s on 4 vCPUs (AMD EPYC).", "r²SCAN+rVV10 single point (11 atoms, 36 k-points, spin-polarised): 49 s on 4 vCPUs (Intel Xeon).", "r²SCAN+rVV10 single point, 12 runs: from 11 s (11 atoms, 120 k-points, light settings) to 57 s (22 atoms, 144 k-points, spin-polarised) on 16 vCPUs (Intel Xeon), summing to 5.9 min.", "r²SCAN+rVV10 relaxation, 2 runs: 49 s (11 atoms, 120 k-points, 9 steps) and 83 s (22 atoms, 60 k-points, spin-polarised, 8 steps) on 16 vCPUs (Intel Xeon).", "r²SCAN+rVV10 single point with band energies, 4 runs (22 atoms, 144 k-points, spin-polarised): from 95 s (bands at 9 k-points) to 3.6 min (bands at 127 k-points) on 16 vCPUs (Intel Xeon), summing to 9.2 min.", "Together these used 4.7 vCPU-hours."]}}